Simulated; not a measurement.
{"formula": "Ag2Sn", "space_group": "C2/m", "property": "optical response and colour of a metal", "method": {"name": "r²SCAN", "program": "dft", "known_error": "In our tests on 21 metals, its reflectance near 633 nm missed the measured one by 4 percentage points in the median, but by 19 to 28 in copper, TiN and AuAl₂, and in an earlier test by 38 in VN."}, "notes": ["The spectrum is that of independent particles, without local fields or spin–orbit coupling. The free electrons' damping isn't calculated, but taken as 0.1 eV. The transitions between bands are smeared by 0.1 eV, and their lifetimes, which would smooth peaks and dips, are left out.", "A reflectance is a flat surface's at normal incidence, and the colour is that of its mirror reflection in daylight. They and ε are means over polarisations. The film is free-standing and has that mean ε, and the sunlight is AM1.5G. The sphere is far smaller than the wavelength, and a value for a range is a mean over photon energy.", "r²SCAN puts the filled d bands of Ag too high, so any transitions from them begin too low, in a true metal by some tenths of an eV.", "The lowest plasmon is taken as the first energy at which ε₁ rises through zero with an ε₂ under 2, or under 5 if that zero is sharp. The strongest peak of energy loss can lie far higher. Over 8 eV ε₁ often grazes zero, so the plasmon can be many eV wide, and another zero could have counted. Its energy hasn't been tested against measurement.", "The remaining notes are on the crystal's structure and ground state.", "r²SCAN puts grey tin, the reference for Sn, about 0.1 eV per atom too far below white tin, the metal (against the real difference in Mehl et al., arXiv:2010.07168). So a metal's formation energy can be about 0.1 eV too high for each Sn atom, as our fit to measured intermetallics also finds, with a wide scatter. That changes its energy above the hull only where elemental Sn is a competing phase."], "structure": {"cell": {"a": 9.39, "b": 4.225, "c": 6.377, "beta": 109.58}, "sites": [["Ag", "2a", 0, 0, 0], ["Ag", "2c", 0, 0, 0.5], ["Ag", "4i", 0.3332, 0, 0.1642], ["Sn", "4i", 0.3366, 0, 0.69]], "relaxed_in": "r²SCAN", "starting_structure": "a calculated one from the Alexandria database"}, "values": {"unscreened_plasma_energy_of_free_electrons_eV": 6.94, "least_unscreened_plasma_energy_over_polarisations_eV": 6.24, "polarisation_of_plasmon_and_onset": "in the direction in which the crystal conducts best", "lowest_plasmon_eV": 9.85, "interband_onset_eV": null, "reflectance_percent": {"450 nm": 71, "550 nm": 72, "633 nm": 75, "650 nm": 76}, "permittivity_at_633_nm": {"ε1": -19, "ε2": 17}, "interband_ε2": {"0.5 eV": 83, "0.75 eV": 70, "1 eV": 50, "1.25 eV": 34, "1.5 eV": 24, "2 eV": 16, "3 eV": 7.8, "5 eV": 4.2}, "plasmonic_quality_−ε1/ε2_at_633_nm": 1.1, "colour_CIELAB": {"L*": 88, "a*": 1, "b*": 1, "C*": 1}, "sunlight_absorbed_by_an_opaque_piece_percent": 22, "daylight_through_a_10_nm_film_percent": 23, "width_of_hyperbolic_range_eV": 0.0, "absorption_of_a_small_sphere_in_water_um2_per_um3": {"400 to 700 nm": 14, "700 to 1350 nm": 2.4}, "mean_interband_ε2_from_800_to_2500_nm": 50}, "ground_state": {"method": "r²SCAN", "program": "dft", "energy_above_hull_meV_per_atom": 87, "magnetic_order": "none"}, "notes_on_the_results": {"notes": ["The free electrons' plasma energy is 6.94 eV (7.5 at 8° from c, 7.0 along b and 6.2 nearly perpendicular to the bc plane). The plasmon is given for light polarised in the direction in which the crystal conducts best. With the transitions between bands, the lowest plasmon lies at 9.85 eV, where that polarisation's ε₁ rises through zero and ε₂, with the free electrons' part, is 1.6.", "For light polarised in the direction in which the crystal conducts best, the ε₂ of the transitions between bands is already over 1 at 0.3 eV, the lowest energy that is looked at, so no onset is given. A clear window, in which it stays under 1 just above the plasmon, is looked for only where the plasmon lies under 5 eV.", "At 633 nm, depending on the polarisation, the reflectance runs from 69 to 78%, a contrast of 9 points.", "The absorption of a small sphere of it in water has no strong, clear peak between 0.5 and 5 eV, but rises to 122 μm² per μm³ by 5 eV. The sphere's plasmon needs ε₁ near −3.5 and a small ε₂."]}, "run_times": {"this_property": ["r²SCAN single point with independent-particle optics (6 atoms, 480 k-points, 240-point k-mesh for the optics, 88 bands, k·p interpolation between the k-points): 74 s on 4 vCPUs (Intel Xeon)."]}}